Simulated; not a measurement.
{"series": "Core levels of the products of the adsorption of compounds of S on α-cristobalite SiO₂(101) with 2.4 OSiMe₃ and 2.4 OH per nm²", "what_changes": "the ligands", "about": "These values are gathered from the members' own records, and the series may have further members that aren't given here. A pair of members is compared in the methods that have both. The methods disagree on it if two put it in opposite orders, each by more than any stated margin, and it's otherwise too close to tell if one is within that margin. Signs are counted likewise. A percentage is null where the mean size is within the margin. Agreement between methods doesn't show that they're right.", "quantities": [{"quantity": "S 2p3/2 binding energy from the clean face's vacuum level, in eV", "methods_and_checks": ["Plane-wave PAW DFT in VASP 6.6.1, as the difference of total energies with and without a core hole, corrected on a surface for the hole's periodic images. Each functional takes the same structure, which r²SCAN+rVV10 in our DFT code relaxed, mostly from a learned potential's proposal. Each element's binding energies are tied to one measured line, so the functionals' agreement on their size shows little, and it's their changes between members that test them. The runs have a frozen core, and on our test molecules r²SCAN's 2p shifts of Al, Si, P and S were on average 6 to 7% larger than all-electron PySCF's, by up to 0.6 eV, and some metals' were off by as large a share or more. A small shift whose initial- and final-state parts nearly cancel can be off by a larger one. A member with unlike atoms of an element gives the sort that its note names. Unless the quantity names an element, that atom can be of another element from one member to the next, as the one that binds comes first. Outside metals each face has its own zero, its vacuum level, so a change of binding energy between faces includes that of their potentials, and spectra wouldn't show it as it stands. Members can differ in their site and coverage, and their own records have the known errors."], "members": [{"member": "SOCl2", "note": "2p3/2 of S in Cl2OS, bonded to O and 2 Cl, and to C of the surface; its own record has a doubt; its sort is unchecked against measurements. Its energy was slow to settle, probably as electrons drifted into a level that the hole pulls down, so every functional's value may include some or all of that transfer.", "r²SCAN": 171.7, "HSE06": 171.94, "PBEsol": 171.48}, {"member": "SF4", "note": "2p3/2 of S in F3S, bonded to 3 F, and to C of the surface; its sort is unchecked against measurements", "r²SCAN": 173.34, "HSE06": 173.62, "PBEsol": 173.1}], "agreement": {"margin": 0.1, "all methods": {"on_each_member's_sign": {"agree": 2, "disagree": 0}, "on_each_pair's_order": {"agree": 1, "disagree": 0}}, "HSE06 against r²SCAN": {"on_each_member's_sign": {"agree": 2, "disagree": 0}, "on_each_pair's_order": {"agree": 1, "disagree": 0}, "mean_difference": 0.26, "mean_absolute_difference_as_percent_of_the_mean_size": 0.2, "mean_absolute_difference_in_changes_between_members_as_percent_of_their_mean_size": 2.4}, "PBEsol against r²SCAN": {"on_each_member's_sign": {"agree": 2, "disagree": 0}, "on_each_pair's_order": {"agree": 1, "disagree": 0}, "mean_difference": -0.23, "mean_absolute_difference_as_percent_of_the_mean_size": 0.1, "mean_absolute_difference_in_changes_between_members_as_percent_of_their_mean_size": 1.2}}}, {"quantity": "shift of the named atom's line from the free molecule's, in eV", "methods_and_checks": ["Plane-wave PAW DFT in VASP 6.6.1, as the difference of total energies with and without a core hole, corrected on a surface for the hole's periodic images. Each functional takes the same structure, which r²SCAN+rVV10 in our DFT code relaxed, mostly from a learned potential's proposal. Each element's binding energies are tied to one measured line, so the functionals' agreement on their size shows little, and it's their changes between members that test them. The runs have a frozen core, and on our test molecules r²SCAN's 2p shifts of Al, Si, P and S were on average 6 to 7% larger than all-electron PySCF's, by up to 0.6 eV, and some metals' were off by as large a share or more. A small shift whose initial- and final-state parts nearly cancel can be off by a larger one. A member with unlike atoms of an element gives the sort that its note names. Unless the quantity names an element, that atom can be of another element from one member to the next, as the one that binds comes first. Outside metals each face has its own zero, its vacuum level, so a change of binding energy between faces includes that of their potentials, and spectra wouldn't show it as it stands. Members can differ in their site and coverage, and their own records have the known errors."], "members": [{"member": "SOCl2", "note": "2p3/2 of S in Cl2OS, bonded to O and 2 Cl, and to C of the surface; counted from free SOCl2's S bonded to O and 2 Cl; its own record has a doubt; its sort is unchecked against measurements. Its energy was slow to settle, probably as electrons drifted into a level that the hole pulls down, so every functional's value may include some or all of that transfer.", "r²SCAN": -2.69, "HSE06": -2.64, "PBEsol": -2.68}, {"member": "SF4", "note": "2p3/2 of S in F3S, bonded to 3 F, and to C of the surface; counted from free SF4's S bonded to 4 F; its sort is unchecked against measurements", "r²SCAN": -4.06, "HSE06": -4.14, "PBEsol": -3.95}], "agreement": {"margin": 0.1, "all methods": {"on_each_member's_sign": {"agree": 2, "disagree": 0}, "on_each_pair's_order": {"agree": 1, "disagree": 0}}, "HSE06 against r²SCAN": {"on_each_member's_sign": {"agree": 2, "disagree": 0}, "on_each_pair's_order": {"agree": 1, "disagree": 0}, "mean_difference": -0.015, "mean_absolute_difference_as_percent_of_the_mean_size": 1.9, "mean_absolute_difference_in_changes_between_members_as_percent_of_their_mean_size": 9.5}, "PBEsol against r²SCAN": {"on_each_member's_sign": {"agree": 2, "disagree": 0}, "on_each_pair's_order": {"agree": 1, "disagree": 0}, "mean_difference": 0.06, "mean_absolute_difference_as_percent_of_the_mean_size": 1.8, "mean_absolute_difference_in_changes_between_members_as_percent_of_their_mean_size": 7.3}}}, {"quantity": "shift from the substrate's own line, of a surface atom that the species has changed, in eV", "methods_and_checks": ["Plane-wave PAW DFT in VASP 6.6.1, as the difference of total energies with and without a core hole, corrected on a surface for the hole's periodic images. Each functional takes the same structure, which r²SCAN+rVV10 in our DFT code relaxed, mostly from a learned potential's proposal. Each element's binding energies are tied to one measured line, so the functionals' agreement on their size shows little, and it's their changes between members that test them. The runs have a frozen core, and on our test molecules r²SCAN's 2p shifts of Al, Si, P and S were on average 6 to 7% larger than all-electron PySCF's, by up to 0.6 eV, and some metals' were off by as large a share or more. A small shift whose initial- and final-state parts nearly cancel can be off by a larger one. A member with unlike atoms of an element gives the sort that its note names. Unless the quantity names an element, that atom can be of another element from one member to the next, as the one that binds comes first. Outside metals each face has its own zero, its vacuum level, so a change of binding energy between faces includes that of their potentials, and spectra wouldn't show it as it stands. Members can differ in their site and coverage, and their own records have the known errors."], "members": [{"member": "SOCl2", "note": "2p3/2 of surface Si bonded to O and 2 C, and to O of the species; its sort is unchecked against measurements", "r²SCAN": -1.32, "HSE06": -1.32, "PBEsol": -1.19}, {"member": "SF4", "note": "2p3/2 of surface Si bonded to O and 2 C, and to F of the species; its sort is unchecked against measurements", "r²SCAN": -1.03, "HSE06": -1.03, "PBEsol": -0.92}], "agreement": {"margin": 0.1, "all methods": {"on_each_member's_sign": {"agree": 2, "disagree": 0}, "on_each_pair's_order": {"agree": 1, "disagree": 0}}, "HSE06 against r²SCAN": {"on_each_member's_sign": {"agree": 2, "disagree": 0}, "on_each_pair's_order": {"agree": 1, "disagree": 0}, "mean_difference": 0.0, "mean_absolute_difference_as_percent_of_the_mean_size": 0.0, "mean_absolute_difference_in_changes_between_members_as_percent_of_their_mean_size": 0.0}, "PBEsol against r²SCAN": {"on_each_member's_sign": {"agree": 2, "disagree": 0}, "on_each_pair's_order": {"agree": 1, "disagree": 0}, "mean_difference": 0.12, "mean_absolute_difference_as_percent_of_the_mean_size": 10.2, "mean_absolute_difference_in_changes_between_members_as_percent_of_their_mean_size": 6.9}}}]}